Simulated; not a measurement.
{"formula": "Ca2IrIn8", "space_group": "P4/mmm", "property": "orbital make-up of the electronic states", "method": {"name": "r²SCAN, with Löwdin's projections of the states", "program": "our DFT code", "known_error": "In our tests on 61 crystals, our DFT code and VASP agreed within 0.05 eV on a centre and 1 point on a share nine times in ten, but another choice of orbitals often changes a share by 10 to 60% of itself, and typically moves a centre by 0.1 eV, or by 0.3 for an early metal's d and 0.7 for a metal's p."}, "notes": ["Our DFT code projects the states on free atoms' orbitals, made orthogonal by Löwdin's method, and our own script averages over energy, so counts and shares are approximate.", "A shell's centre is the mean energy of the middle 80% of its filled states, over all its element's atoms, and its marks are the means around their 10% and 90% points. Its count includes its share of the bonds, so a formally empty shell has one too.", "Energies are from the Fermi level, and states are counted down to −12 eV, or −17 for In 5s and In 5p. A shell may have gaps between its marks, so its centre is a mean and needn't be a level. Weight in a distant band can pull a mark far out, and the centre too.", "Densities of states are of both spins, and are converged to about 5%, except beside narrow peaks and in dips. Those at the Fermi level are averaged over about 0.1 eV, so beside a steep edge they take in its tail.", "The rest of the states lies in shells that aren't named, such as most elements' outer s, or in no orbital, as between the atoms. Most metals' empty p shells aren't projected on, so their neighbours' counts and shares take in part of that weight.", "The empty d shell of Ca is projected on for the shares, and not for the counts.", "The d shell of Ca is wide enough to take in part of the neighbours' states, so its weight at the Fermi level can be too high.", "These states are calculated without spin–orbit coupling, which would split In 5p and Ir 5d."], "structure": {"cell": {"a": 4.669, "c": 12.186}, "sites": [["Ca", "2g", 0, 0, 0.3062], ["Ir", "1a", 0, 0, 0], ["In", "2e", 0, 0.5, 0.5], ["In", "2h", 0.5, 0.5, 0.3056], ["In", "4i", 0, 0.5, 0.1218]], "relaxed_in": "r²SCAN", "starting_structure": "a calculated one from the Alexandria database"}, "values": {"filled_shells": {"Ir 5d": {"electrons_per_atom": 8.2, "centre_eV": -2.56, "lower_mark_eV": -4.3, "upper_mark_eV": -1.1}, "In 5s": {"electrons_per_atom": 1.2, "centre_eV": -5.42, "lower_mark_eV": -8.3, "upper_mark_eV": -1.8}, "In 5p": {"electrons_per_atom": 2.1, "centre_eV": -3.01, "lower_mark_eV": -7.1, "upper_mark_eV": -0.6}}, "states_at_the_fermi_level_per_eV_per_atom": 0.37, "mean_states_per_eV_per_atom_in_ranges_from_the_fermi_level": {"−1.5 to 0 eV": 0.48, "−0.3 to 0 eV": 0.34, "0 to 0.3 eV": 0.36, "0 to 1.5 eV": 0.4}, "shares_at_the_fermi_level_percent": {"In 5p": 54, "Ca 3d": 18, "In 5s": 15, "Ir 5d": 9, "the rest": 4}, "states_at_the_fermi_level_per_eV_per_atom_of_its_element": {"Ca 3d": 0.36, "Ir 5d": 0.35, "In 5s": 0.075, "In 5p": 0.27}}, "ground_state": {"method": "r²SCAN", "program": "our DFT code", "energy_above_hull_meV_per_atom": 14, "magnetic_order": "none"}, "notes_on_the_results": {"notes": ["Within 1.5 eV of the Fermi level the density of states, per eV and atom and averaged over about 0.1 eV, is highest (0.58) at −1.40 eV. Within 1.5 eV of the Fermi level it is lowest (0.33) at −0.20 eV."]}, "run_times": {"this_property": ["Our DFT code, r²SCAN single point with density of states, 2 runs (11 atoms, 192 k-points, 1,176-point k-mesh for the density of states): 16 to 20 s each on 16 vCPUs (AMD EPYC).", "Of these, the runs added for the analysis of the shells (methods run: r²SCAN) used 5.3 vCPU-minutes.", "Of these, the runs added for the analysis of the Fermi level (methods run: r²SCAN) used 4.3 vCPU-minutes.", "A calculation may also rest on runs that weren't added for it."]}}